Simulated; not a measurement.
{"formula": "MoNi4Rh", "space_group": "F-43m", "property": "magnetic ground state among collinear orders", "method": {"name": "r²SCAN", "program": "dft", "known_error": "On metals of V to Ni other than oxides and halides in our tests, it told rightly whether a magnet has a net moment or is an antiferromagnet in 82 of 96, made strong magnets' net moments 14% too large on average, and gave moments to 13 of 22 that have no magnetic order. Its competing phases and elements may have used any of our builds. Put on one zero, their energies agreed within 0.13 meV per atom in nine of ten, but about one magnetic run in fifty ended in another state."}, "notes": ["The moments are spins alone, and a site's is that within a sphere whose radius is about 0.4 of its atom's shortest bond.", "Moments that are too large can reverse the polarisation's sign, as they do in iron.", "In our tests r²SCAN made most magnetic metals' net moments too large, a few by over half. A weak moment can be several times too large, and even a large one may not be real."], "caution": "Some of these results are doubtful; see the notes after them.", "structure": {"cell": {"a": 6.546}, "sites": [["Mo", "4a", 0, 0, 0], ["Ni", "16e", 0.6248, 0.6248, 0.6248], ["Rh", "4c", 0.25, 0.25, 0.25]], "relaxed_in": "r²SCAN", "starting_structure": "a calculated one from the Alexandria database"}, "values": {"magnetic_order": "ferromagnetic", "kind_of_order_is_decided_in_this_method": true, "net_moment_μB_per_formula_unit": 1.67, "magnetisation_T": 0.28, "site_moments_μB": {"Mo": -0.04, "Ni": 0.41, "Rh": 0.24}, "spin_polarisation_at_fermi_level_percent": -23, "list_of_orders": [{"order": "parallel spins", "energy_meV_per_magnetic_atom": 0}, {"order": "spins opposed in 1/4 of the Ni–Ni pairs at 2.31 Å (0.1 μB on Rh)", "energy_meV_per_magnetic_atom": 9.4}, {"order": "no moments", "energy_meV_per_magnetic_atom": 13.3}]}, "ground_state": {"method": "r²SCAN", "program": "dft", "energy_above_hull_meV_per_atom": 41}, "notes_on_the_results": {"notes": ["By their coarse meshes of k-points, the list's energies can be several meV off.", "The polarisation is averaged over about 0.1 eV, and is negative since it favours the minority spin.", "DFT often gives a metal weak moments that the real one lacks, so this one's may not be real.", "This is the lowest state found from 11 collinear starts. The list's distances and energies, per Ni or Rh atom, are from rougher runs with fewer k-points, on the structure relaxed from parallel spins. With the two compared states relaxed and with the full k-points, the best other state lies 9.1 meV per Ni or Rh atom higher."]}}